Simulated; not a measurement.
{"formula": "LuVO4", "space_group": "I4_1/amd", "property": "the electronic and static permittivities, Born charges and optical vibrations at Γ", "method": {"name": "the dielectric response, starting from the crystal as relaxed in r²SCAN+D3", "program": "our DFT code", "run_in": "r²SCAN+D3", "as_run": ["Our DFT code calculated the response to a field and the vibrations at Γ by perturbation theory in r²SCAN+D3, for the relaxed crystal. The k-mesh may be coarse for the vibrations. It wasn't refined further, since a small error in their forces would change the static permittivity by under 4%."], "by_quantity": ["birefringence: r²SCAN+D3, of the electrons alone, at long wavelengths; in size", "refractive index: r²SCAN+D3, of the electrons alone, at long wavelengths"], "in_general": "Perturbation theory gives the electronic permittivity and, except in most magnets, the Born charges. Where it can't take the ground state's functional, another stands in. Harmonic vibrations give the ions' part. Against measurements, r²SCAN's electronic permittivity was typically 5% off (HSE06's 2%), at worst 31% high or 66% low, and the top frequency 3%. Across 120 crystals, r²SCAN's static permittivity was typically 4% off below 20, and 21% above. Our DFT code gives the electrons' response and force constants. A repeat uses VASP. Our own scripts take slopes where runs give only forces or Berry phases, impose symmetry and sum rules, find the modes, and apply Gonze and Lee's formulas."}, "caution": "Some of these results are doubtful; see the notes after them.", "values": {"electronic_permittivity": 4.16, "static_permittivity": 11.4, "refractive_index": 2.039, "birefringence": 0.177, "lowest_optical_vibration_at_Γ_in_cm⁻¹": 90, "highest_vibration_at_Γ_without_the_longitudinal_shift_in_cm⁻¹": 929, "highest_vibration_at_Γ_with_the_longitudinal_shift_in_cm⁻¹": 978}, "structure": {"origin_choice": 2, "cell": {"a": 6.995, "c": 6.203}, "sites": [["Lu", "4a", 0, 0.75, 0.125], ["V", "4b", 0, 0.25, 0.375], ["O", "16h", 0, 0.0628, 0.1994]], "relaxed_in": "r²SCAN+D3", "starting_structure": "a measured one from the Crystallography Open Database"}, "notes_on_the_results": {"notes": ["Our DFT code calculated the response to a field and the vibrations at Γ by perturbation theory in r²SCAN+D3, for the relaxed crystal. The k-mesh may be coarse for the vibrations. It wasn't refined further, since a small error in their forces would change the static permittivity by under 4%.", "Electronic permittivity ε∞, with the ions held: 3.91 in the plane of a and b and 4.65 along c, with a mean of 4.16. Well below the gap and above the vibrations, the mean gives a refractive index of 2.039, and the birefringence is 0.177, with the higher index for a field along c.", "Born charges in e, as means over directions: Lu +4.32, V +3.89 (principal values +3.45, +3.45 and +4.77), O −2.05 (principal values −3.88, −1.47 and −0.81).", "Static permittivity, with the ions free and the cell held: 9.25 in the plane of a and b and 15.7 along c, with a mean of 11.4. Of the 7.25 that the ions add to the mean, 3.11 comes from the vibration at 192 cm⁻¹ (kinetic energy 50% O, 37% Lu and 12% V), 2.01 from that at 184 cm⁻¹ (36% O, 32% Lu and 31% V) and 0.98 from that at 805 cm⁻¹ (69% O and 31% V). The polar vibrations' mean frequency, weighted by what each adds and taken over inverse squares, is 216 cm⁻¹.", "Optical vibrations at Γ, without the longitudinal shift, run from 90 to 929 cm⁻¹, and number 33. The lowest one's kinetic energy is 100% O, and the highest one's 100% O. With the field that a long polar wave brings, the highest frequency in any direction is 978 cm⁻¹, and that vibration's kinetic energy is 67% O and 33% V."]}, "run_times": {"this_calculation": ["Our DFT code, r²SCAN+D3 DFPT Γ-point phonons, permittivity and Born charges with their ground state (12 atoms, 4×4×4 k-mesh, 4×4×4 k-mesh for the density and further k-points of its own for the field's response): 18 s on 16 vCPUs (AMD EPYC)."]}}